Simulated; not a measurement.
{"formula": "V6CrFe5", "space_group": "Immm", "property": "Bader charges", "method": {"name": "r²SCAN, with Bader's analysis of the density", "program": "our DFT code", "known_error": "In our tests on over 100 crystals, our DFT code's and VASP's mean charges of an element differed by 0.01 e in the median, and by about 0.3 e at most, in perchlorates, where our DFT code's match a calculation with all the electrons."}, "notes": ["A Bader charge is not an oxidation state: in a salt it's usually smaller, and in an alloy it also counts how the atoms share the space.", "Our own script averages the atoms' charges, and gives any maximum of the density on a bond between two like atoms of a non-metal or metalloid to those atoms.", "Electrons between the atoms, as in an electride, count as an atom's unless the density has a maximum there.", "The remaining notes are on the crystal's structure and ground state.", "r²SCAN puts the magnetic metals Cr, Fe and Co too low in energy beside many of their compounds, so one that has been made can seem unstable, most of all where that element is among its competing phases.", "r²SCAN can give a metal moments that are too large, or that the real one lacks, and can choose the wrong order."], "structure": {"cell": {"a": 4.171, "b": 5.882, "c": 12.512}, "sites": [["V", "4g", 0, 0.2506, 0], ["V", "8l", 0, 0.2499, 0.3329], ["Cr", "2b", 0, 0.5, 0.5], ["Fe", "2c", 0.5, 0.5, 0], ["Fe", "4i", 0, 0, 0.1653], ["Fe", "4j", 0.5, 0, 0.3326]], "relaxed_in": "r²SCAN", "starting_structure": "a calculated one from the Alexandria database"}, "values": {"mean_charges_e": {"V": 0.74, "Cr": -0.35, "Fe": -0.81}, "mean_basin_volumes_Å3": {"V": 10.9, "Cr": 13.8, "Fe": 14.8}}, "ground_state": {"method": "r²SCAN", "program": "our DFT code", "energy_above_hull_meV_per_atom": 32, "magnetic_order": "ferrimagnetic"}, "run_times": {"this_property": ["Our DFT code, r²SCAN single point with Bader charges (12 atoms, 560 k-points, spin-polarised): 50 s on 16 vCPUs (AMD EPYC)."]}}